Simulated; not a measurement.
{"formula": "Ba2PdGa", "space_group": "R3m", "property": "electric field gradients and quadrupole couplings", "method": {"name": "r²SCAN+rVV10", "program": "our DFT code", "known_error": "In our tests on 74 crystals, none a known magnet or with a U, 83 quadrupole couplings lay typically 10% from the measured ones, but small ones can be far off, and in four salts with nearly degenerate d orbitals Fe's Mössbauer splittings were mostly 1.6 to 3 times too large."}, "notes": ["The gradients are for atoms at rest. Vzz is the tensor's principal value of largest size. A coupling is the size of eQVzz/h, for the isotope's tabulated quadrupole moment Q (Stone, IAEA, INDC(NDS)-0833, 2021). A site's number counts its element's sites in the structure's order.", "The gradient at Pd is what is left of large parts that cancel. In our repeats of gradients over 0.3 × 10²¹ V/m² that passed our other checks, our DFT code's and VASP's sizes differed by over a quarter at 3 of 36 sites of Pd and 12 of 55 of Pt.", "The gradients are those of the magnetic state, whose order, uneven filling of the orbitals or slight distortion can give a site a gradient or an asymmetry that the structure's symmetry forbids. Where it makes a site's atoms differ, the largest is given. An NQR line leaves out the hyperfine field of that order, which would split it."], "caution": "Some of these results are doubtful; see the notes after them.", "structure": {"cell": {"a": 4.511, "c": 25.917}, "sites": [["Ba", "3a", 0, 0, 0], ["Ba", "3a", 0, 0, 0.1651], ["Pd", "3a", 0, 0, 0.4159], ["Ga", "3a", 0, 0, 0.7492]], "relaxed_in": "r²SCAN+rVV10", "starting_structure": "a calculated one from the Alexandria database"}, "values": {"sites": {"Ba1": {"Vzz_1e21_V_per_m2": -3.22, "asymmetry": 0.0, "isotope": "137Ba", "quadrupole_coupling_size_MHz": 18.4, "highest_NQR_line_MHz": 9.18}, "Ba2": {"Vzz_1e21_V_per_m2": -3.23, "asymmetry": 0.0, "isotope": "137Ba", "quadrupole_coupling_size_MHz": 18.4, "highest_NQR_line_MHz": 9.21}, "Pd": {"Vzz_1e21_V_per_m2": 9.85, "asymmetry": 0.0, "isotope": "105Pd", "quadrupole_coupling_size_MHz": 157, "highest_NQR_line_MHz": 47.2}, "Ga": {"Vzz_1e21_V_per_m2": 5.05, "asymmetry": 0.0, "Vzz_axis": "along c", "isotope": "69Ga", "quadrupole_coupling_size_MHz": 20.9, "highest_NQR_line_MHz": 10.4}}}, "ground_state": {"method": "r²SCAN+rVV10", "program": "our DFT code", "energy_above_hull_meV_per_atom": 6, "magnetic_order": "ferromagnetic", "kind_of_order_is_decided_in_this_method": false}, "notes_on_the_results": {"notes": ["By Löwdin's projections, Ga's p orbital along the axis of Vzz holds 0.75 electrons, and the two across it 0.74 each on average. These counts move charge from anions to cations, so they compare only between sites with like neighbours, and to about 0.03 electron. In our tests an imbalance of under 0.2 electron followed the gradient poorly.", "At Ba1, Ba2 and Pd, a coarser mesh of k-points may change the gradient by up to a quarter, or by 0.04 × 10²¹ V/m² where it is small.", "The remaining notes are on the crystal's structure and ground state.", "The magnetic order is undecided, since no order with opposed spins was tried. DFT often gives a metal weak moments that the real one lacks, so this one's may not be real."]}, "run_times": {"this_property": ["Our DFT code, r²SCAN+rVV10 single point with electric field gradients, 2 runs (4 atoms, spin-polarised): 1.8 min (2,916 k-points) and 2.9 min (8,000 k-points) on 16 vCPUs (AMD EPYC).", "Our DFT code, r²SCAN+rVV10 single point (4 atoms, 1,350 k-points, spin-polarised): 64 s on 16 vCPUs (AMD EPYC).", "Together these used 93 vCPU-minutes."]}}